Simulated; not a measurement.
{"formula": "Li2AgSn", "space_group": "F-43m", "property": "surface energy and work function", "of": {"face": "(1 1 0)", "termination": "Li2AgSn, with Li2AgSn at 2.31 Å beneath it as cut"}, "method": {"name": "r²SCAN on a slab", "program": "dft", "known_error": "In our r²SCAN tests, work functions were 0.2 eV too low on average and up to 0.7 (37 faces of 16 crystals), and five elements' mean surface energies within 21% of measurement; compounds' are untested."}, "notes": ["The surface stress is rough: in our test on one face of a metal, it went from 0.8 to 1.9 N/m with the mesh and the thickness.", "The cut breaks 19.8 Li–Ag (2.83 to 3.27 Å), 19.8 Li–Sn (2.83 to 3.27 Å), 6.6 Ag–Sn (2.83 Å) and 6.6 Li–Li (2.83 Å) bonds per nm², for the two new faces together.", "The slab is bare and stoichiometric. A learned potential (PET-OMat) chose its cut and starting positions, from which r²SCAN relaxed it. A reconstruction may have been missed, and no other thickness was tried.", "The values leave out spin–orbit coupling."], "structure": {"cell": {"a": 6.543}, "sites": [["Li", "4a", 0, 0, 0], ["Li", "4c", 0.25, 0.25, 0.25], ["Ag", "4b", 0.5, 0.5, 0.5], ["Sn", "4d", 0.75, 0.75, 0.75]], "relaxed_in": "r²SCAN", "starting_structure": "a measured one from the Crystallography Open Database", "slab": {"atoms": 28, "thickness_A": 16.2, "surface_cell": {"a": 4.63, "b": 6.54, "gamma": 90.0}}}, "values": {"surface_energy_J_per_m2": 0.76, "work_function_eV": 4.1, "tensile_surface_stress_averaged_over_directions_N_per_m": -0.1, "outer_atoms_move_out_from_slab_middle_A": {"Li": {"least": -0.12, "greatest": 0.09}, "Ag": -0.27, "Sn": 0.1}}, "ground_state": {"method": "r²SCAN", "program": "dft", "energy_above_hull_meV_per_atom": 0, "magnetic_order": "none"}, "run_times": {"this_property": ["The learned potential PET-OMat, first guess at the structure, which DFT may not use (4 atoms): 8 s on 4 vCPUs (Intel Xeon).", "The learned potential PET-OMat, screening and relaxations of candidate slabs, 3 runs (at most 112 atoms): from 17 s (1 face) to 59 s (8 faces) on 16 vCPUs, summing to 2.2 min.", "r²SCAN relaxation in a fixed cell (16 atoms, 64 k-points, cell with vacuum, 4 steps): 17 s on 4 vCPUs (AMD EPYC 9R45).", "r²SCAN relaxation in a fixed cell, 4 runs (cell with vacuum): from 36 s (32 atoms, 40 k-points, 4 steps) to 81 s (40 atoms, 36 k-points, 4 steps) on 16 vCPUs, summing to 3.6 min.", "r²SCAN single point, 7 runs: from 30 s (16 atoms, 144 k-points, cell with vacuum) to 2.2 min (8 atoms, 1,620 k-points) on 4 vCPUs, summing to 9.7 min.", "r²SCAN single point, 3 runs (cell with vacuum): from 39 s (20 atoms, 144 k-points) to 86 s (40 atoms, 81 k-points) on 16 vCPUs (Intel Xeon), summing to 2.8 min.", "Together these used 3.0 vCPU-hours.", "These runs were for 5 cuts of its faces together."]}}